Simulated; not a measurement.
{"formula": "HfS2", "space_group": "Fd-3m", "property": "point defect", "of": {"defect": "Eu on Hf's site"}, "method": {"name": "r²SCAN supercell at one k-point, searched from several starting structures in PBEsol, corrected for its size, and set against HSE06's band edges", "program": "VASP 6.6.1, with our DFT code for the band edges and the permittivity, and pydefect 0.10.1 for the correction", "known_error": "Levels of a 4f shell weren't checked against measurement, but in r²SCAN Eu's lay 1.1 and 2.9 eV nearer the valence band, in two crystals, than an empirical model of spectra puts them; formation energies were 0.5 eV off for Schottky and Frenkel pairs, nearly all in halides, and a like calculation of neutral oxygen vacancies was 0.8 eV off."}, "caution": "Some of these results are doubtful; see the notes after them.", "values": {"host_band_gap_eV": 1.43, "stable_charges": [0, -1, -2], "further_charges_may_be_stable": true, "transition_levels": [{"charges": "0/-1", "above_valence_band_eV": 0.38, "below_conduction_band_eV": 1.05}, {"charges": "-1/-2", "above_valence_band_eV": 1.3, "below_conduction_band_eV": 0.13}], "formation_energy_with_fermi_level_at_valence_band_top_eV": {"0": 1.87, "-1": 2.25, "-2": 3.55}, "formation_energy_with_fermi_level_in_mid_gap_eV": 1.53, "growth_for_these_energies": {"favours_the_defect": "most", "chemical_potentials_from_elements_at_0_K_eV": {"Eu": -5.2, "Hf": -5.18}, "in_equilibrium_with": ["solid HfS₃ from the Materials Project", "solid Eu₅Hf₃S₁₂ (structure by analogy)"]}, "unpaired_electrons": {"0": 5, "-1": 6, "-2": 7}, "capture_of_a_carrier": {"charge_before": 0, "captures": "electron", "zero_phonon_line_eV": 1.05, "relaxation_energy_eV": 0.21, "mean_phonon_energy_meV": null, "huang_rhys_factor": null, "classical_barrier_to_nonradiative_capture_eV": null, "emission_peak_if_radiative_eV": 0.85, "emission_width_at_300_K_eV": 0.24}}, "structure": {"origin_choice": 2, "cell": {"a": 10.359}, "sites": [["Hf", "16c", 0, 0, 0], ["S", "32e", 0.246, 0.246, 0.246]], "relaxed_in": "r²SCAN", "starting_structure": "a calculated one from the Alexandria database"}, "ground_state": {"method": "r²SCAN", "program": "our DFT code", "energy_above_hull_meV_per_atom": 9, "magnetic_order": "none"}, "notes_on_the_results": {"notes": ["Charges from +1 to −3 were calculated, in a supercell of 48 atoms whose images lie 10.4 Å apart. There, at one mean-value k-point, away from Γ, VASP relaxed 14 defect structures with PBEsol, and then, with r²SCAN, the best at each charge that the defect held. A relaxation stops, often at its first step in the second functional, once it is predicted to gain under 4 meV more in the first or 8 meV in the second, and that gain is counted. One that runs out of steps may have up to 50 meV left. The size correction (after Kumagai and Oba) uses a static permittivity of 34.", "Aligned by the mean electrostatic potential, HSE06's valence-band top lies 0.30 eV below r²SCAN's, and its conduction-band bottom 0.16 eV above r²SCAN's, whose gap is 0.98 eV with the supercell's settings. These values leave out spin–orbit coupling, which narrows the ground state's gap by 0.05 eV. Unless it is said below, a deep level stays put while those edges move, so its depth changes by that edge's shift.", "No positive state was found to be stable in the gap (though the crossing (+1/0) lies only 0.12 eV inside the valence band).", "At a charge of −1, with six unpaired electrons and 94% of the atoms' spin on one Eu, it has 6 S at 2.74 to 2.77 Å, where Hf had 6 S at 2.55 Å. At a charge of −2, with seven unpaired electrons and 95% of the atoms' spin on one Eu, it has 6 S at 2.79 Å, where Hf had 6 S at 2.55 Å. At a charge of 0, with five unpaired electrons and 84% of the atoms' spin on one Eu, it has 6 S at 2.74 Å, where Hf had 6 S at 2.55 Å.", "At a charge of 0 the defect can capture an electron from the conduction-band bottom, which frees 1.05 eV. The atoms then move, by 1.0 amu^½ Å in mass-weighted distance, and give 0.21 eV to phonons, so the emission peaks at 0.85 eV. Of that relaxation, 0.17 eV is the correction for the cell's size, mostly for the ions' polarisation beyond it. The motion and its forces are only those within the cell. They relax too little within the cell for the phonons' energy to be told from noise, but by a classical estimate the band is 0.24 eV wide at half its height at 300 K. As it came, that energy is 27 meV, for a Huang–Rhys factor of 7.8, which is only for information. The two states' parabolas cross 0.86 eV up, which is the classical barrier to capture without light. Any error in HSE06's gap passes into these energies. This isn't the light of a transition within Eu's own d or f shells, which wasn't calculated. With so little relaxation the barrier can't be told from noise either. In our tests in GaN, this method's emission peaks were 0.15 to 0.9 eV too low.", "Where Eu has a partly filled d or f shell, its levels are less sure, since r²SCAN misplaces such a shell. At a charge of +1 a state with six unpaired electrons lay lowest in PBEsol, but had some of its charge in a band. So the one that was kept, with four unpaired electrons, may be an excited state, and that charge more stable than it seems. Spin–orbit coupling is left out, though it is strong in the f shell of Eu. That near the conduction-band bottom, and at so high a charge, (−1/−2) may not lie in the gap at all, given the error of the correction for the cell's size.", "These numbers aren't settled, and are only for information. With the Fermi level at the valence-band top, the formation energy came out at 1.99 eV at a charge of +1.", "The level (−1/−2) lies inside r²SCAN's own conduction band, and would leave the gap if it moved with that edge to HSE06's. Each charge's spin was set by Hund's rule. Only the nearest neighbours are listed, so longer bonds may be left out.", "The remaining notes are on the crystal's structure and ground state.", "The crystal lies 9 meV per atom above another structure of this formula, one from the Materials Project in space group P-3m1.", "At its size, the gap in r²SCAN is typically 20 to 40% too narrow, by our tests, and can be under half the real one."]}, "run_times": {"this_property": ["Our DFT code, HSE06 single point (12 atoms, 4×4×4 k-mesh): 33 s on 16 vCPUs (AMD EPYC).", "Our DFT code, r²SCAN single point with band energies (12 atoms, 4×4×4 k-mesh, bands at 4 k-points): 11 s on 4 vCPUs (AMD EPYC).", "Our DFT code, r²SCAN DFPT Γ-point phonons, permittivity and Born charges with their ground state (12 atoms, 5×5×5 k-mesh, further k-points of its own for the field's response): 56 s on 16 vCPUs (AMD EPYC).", "pydefect, finite-size charge corrections, 18 runs: 2 to 3 s each on 4 vCPUs (AMD EPYC), summing to 44 s.", "Its runs, timed or not, include those on the perfect crystal, and any on an element, but not those behind its hull of competing phases."]}}